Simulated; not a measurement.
{"formula": "Ti3V4Mo2", "space_group": "C2/m", "property": "plasma frequency and Fermi velocity", "method": {"name": "r²SCAN", "program": "The DFT code and BoltzTraP2 26.3.1", "known_error": "In our tests on 28 metals, its plasma frequencies missed the measured ones by 13% in the median and were mostly too high, most of all in the magnets Fe and FeSn, at 1.7 and 2.6 times the measured."}, "notes": ["BoltzTraP2 interpolated the bands from 8750 irreducible k-points. The sums over the Fermi surface are at 300 K, without spin–orbit coupling. The plasma frequency is Drude's, unscreened. All electrons are taken to have one mean free path λ, which isn't calculated. Correlations that make electrons heavier are left out.", "These are the figures of the magnetic order that is given, and can change much with that order.", "The remaining notes are on the crystal's structure and ground state.", "r²SCAN can give a metal moments that are too large, or that the real one lacks, and can choose the wrong order."], "caution": "Some of these results are doubtful; see the notes after them.", "values": {"plasma_frequency_eV": 3.16, "rms_fermi_velocity_1e5_m_per_s": 2.31, "resistivity_times_mean_free_path_1e-16_ohm_m2": 12.4, "lowest_plasma_frequency_eV": 2.4, "highest_plasma_frequency_eV": 4.27, "resistivity_times_mean_free_path_along_best_axis_1e-16_ohm_m2": 6.94, "resistivity_times_mean_free_path_along_worst_axis_1e-16_ohm_m2": 21.0}, "structure": {"cell": {"a": 9.824, "b": 3.115, "c": 9.416, "beta": 109}, "sites": [["Ti", "2a", 0, 0, 0], ["Ti", "4i", 0.3389, 0, 0.4384], ["V", "4i", 0.0069, 0, 0.3189], ["V", "4i", 0.3223, 0, 0.1147], ["Mo", "4i", 0.3306, 0, 0.7803]], "relaxed_in": "r²SCAN", "starting_structure": "a calculated one from the Alexandria database"}, "ground_state": {"method": "r²SCAN", "program": "dft", "energy_above_hull_meV_per_atom": 32, "magnetic_order": "antiferromagnetic"}, "notes_on_the_results": {"notes": ["The plasma frequency is 4.27 eV along b, 2.46 at 11° from [10−1] and 2.40 at 13° from [101], with a root mean square of 3.16. On their own k-mesh, these sums have 1.09 states per eV and atom at the Fermi level.", "The resistivity times λ is 6.94 × 10⁻¹⁶ Ω m² along b, 19.9 at 3° from [10−1] and 21.0 at 6° from [101], with a harmonic mean of 12.4.", "These figures aren't quite converged: between the two densest k-meshes that were used, the lowest, the middle and the highest plasma frequency differ by 0.07, 0.14 and 0.02 eV, and their root mean square by 2%.", "The remaining notes are on the crystal's structure and ground state.", "In its magnetic order, a distortion strains the crystal by up to 0.3%, which is averaged out in the structure that is given."]}, "run_times": {"this_property": ["r²SCAN single point with band energies, 38 runs (18 atoms, 400 k-points, spin-polarised): from 2.1 min (bands at 417 k-points) to 3.4 min (bands at 391 k-points) on 16 vCPUs (AMD EPYC), summing to 1.8 h.", "BoltzTraP2, band interpolation and Boltzmann transport, 4 runs (18 atoms): from 6 s (32 bands, 132 irreducible k-points) to 60 s (34 bands, 3,002 irreducible k-points) on 4 vCPUs (AMD EPYC), summing to 87 s.", "BoltzTraP2, band interpolation and Boltzmann transport (18 atoms, 34 bands, 8,750 irreducible k-points): 3.5 min on 32 vCPUs (AMD EPYC).", "Together these used 30 vCPU-hours."]}}